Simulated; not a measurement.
{"molecule": "CoCl2(PH3)", "what": "The cross section and rate for the ionisation of dichloro(phosphine)cobalt by electrons, with its polarisability, in the gas", "formula": "H3Cl2CoP", "ligands": {"PH3": "phosphine"}, "about": "Each species is calculated as one molecule in vacuum, in its lowest form found. Molecules are chosen to fill series, and some have never been made.", "series": ["The ions of MCl2(PH3), in the gas", "The ions of CoCl2L (L neutral), in the gas"], "method": {"structure": "The lowest form found of the neutral, a quartet, from starts that the learned potential OrbMol-v2 proposed. It was relaxed in ωB97X-D3(BJ), in PySCF.", "cross_section": "The binary-encounter-Bethe (BEB) model of Kim and Rudd (Phys. Rev. A 50, 3954), a formula with no fitted constant, on the binding and kinetic energies of Hartree–Fock orbitals from PySCF 2.15.1. Those are in def2-TZVP. The level with the largest share (36%) of the orbital that ωB97X-D3(BJ)'s ion lacks is moved to ωB97M-V's vertical ionisation energy, as is any that lies above that, and the others keep Hartree–Fock's energies, which are often too deep. The rates depend strongly on those levels, so they're rougher than the peak. It's the total over all the ions that a collision gives, but leaves out excitation followed by autoionisation. Orbitals of like energies are listed together. Atoms beyond Ne have that basis uncontracted, and SBKJC core potentials, after Huo and Kim (Chem. Phys. Lett. 319, 576). Ionisation from those cores is left out.", "on_G₀W₀'s_levels": "The same sum, on ωB97X-D3(BJ)'s orbitals in that basis, with their binding energies from PySCF's G₀W₀ (density-fitted, by analytic continuation), and with no level moved. Each estimates a band of the photoelectron spectrum, without spin–orbit coupling, though beyond about 20 eV a real band often breaks up into satellites. Levels that DFT puts deeper than 40 eV only keep DFT's energies, and are marked so. A level's make-up is Löwdin's, in the free atoms' orbitals. Each spin has levels of its own, which only roughly stand for the ion's multiplets.", "dipole_and_polarisability": "ωB97M-V without its VV10 term, in PySCF, with all electrons in x2c-TZVPPall and diffuse functions. The polarisability is the electronic part alone, from the dipole in small static fields."}, "checks_against_measurements": ["On 1 measured peak cross section of a transition metal's compound, BEB on Hartree–Fock's levels is off by 0.30 Å² (2.0%), but that is too few to judge. BEB on G₀W₀'s levels is off by 9.7%.", "The rates, and the cross sections away from the peak, aren't checked.", "On 23 measured first photoelectron bands of transition metals' compounds (mostly closed shells), G₀W₀ is off by a mean of 0.25 eV (2.6%) and at most 0.7 eV, which passes the limit of 5% that was set beforehand. Their deeper levels aren't checked.", "On 16 measured polarisabilities (of hydrides, halides, three metallocenes and OsO4), ωB97M-V is off by a mean of 0.31 Å³ (3.6%), which passes the limit of 6% that was set beforehand, as do its trends. It had no case like this one, so this counts as unchecked."], "vertical_ionisation_energy_eV": {"ωB97M-V": 9.59, "PBE0-D3(BJ)": 9.22, "r²SCAN-D4": 8.76, "B2GP-PLYP-D3(BJ)": 9.48, "CCSD(T)": 9.4}, "Hartree–Fock_orbitals_[binding_eV,kinetic_eV,electrons]": [[10.9, 37.9, 1], [11.3, 40.6, 1, "moved to the ionisation energy"], [11.5, 31.2, 3], [11.7, 22.7, 2], [11.9, 22.2, 1], [12.5, 25.1, 2], [12.5, 28.3, 1], [12.9, 24.5, 1], [14.2, 30.4, 1], [14.4, 24.4, 1], [16.0, 117.6, 1], [16.1, 74.1, 1], [16.3, 19.1, 2], [16.5, 100.5, 1], [16.7, 118.5, 1], [19.1, 211.5, 2], [20.6, 213.8, 3], [25.2, 10.4, 1], [25.3, 12.5, 1], [28.1, 15.4, 3], [28.4, 19.3, 1], [78.2, 113.9, 3], [88.2, 116.3, 3], [122.2, 60.1, 1], [130.6, 60.9, 1]], "BEB_cross_section_Å²": {"10 eV": 0.0249, "12 eV": 0.323, "15 eV": 2.04, "20 eV": 5.12, "30 eV": 9.25, "50 eV": 12.6, "70 eV": 13.3, "100 eV": 12.9, "200 eV": 10.3, "500 eV": 6.19, "1000 eV": 3.81}, "its_peak": {"eV": 72, "Å²": 13.3}, "BEB_rate_coefficient_for_Maxwellian_electrons_m³_per_s": {"kT = 2 eV": {"value": 2.9e-16, "with_the_methods'_highest_and_lowest_ionisation_energies": [2.9e-16, 3.4e-16]}, "kT = 3 eV": {"value": 2.6e-15, "with_the_methods'_highest_and_lowest_ionisation_energies": [2.6e-15, 2.8e-15]}, "kT = 5 eV": {"value": 1.8e-14, "with_the_methods'_highest_and_lowest_ionisation_energies": [1.8e-14, 1.9e-14]}, "kT = 10 eV": {"value": 9.3e-14, "with_the_methods'_highest_and_lowest_ionisation_energies": [9.3e-14, 9.6e-14]}}, "on_G₀W₀'s_levels": {"G₀W₀_levels_[binding_eV,kinetic_eV,electrons,make-up]": [[10.0, 62.9, 1, "57% Cl 3p, 21% P 3p"], [10.0, 92.1, 1, "64% Cl 3p, 33% Co 3d"], [10.6, 53.1, 1, "90% Cl 3p"], [10.6, 68.5, 1, "75% Cl 3p, 23% Co 3d"], [10.7, 46.7, 1, "92% Cl 3p"], [11.1, 26.4, 2, "94% Cl 3p"], [11.3, 24.3, 1, "97% Cl 3p"], [11.5, 38.4, 1, "87% Cl 3p"], [11.7, 32.1, 1, "83% Cl 3p"], [11.7, 128.7, 1, "61% Co 3d, 33% Cl 3p"], [11.8, 101.0, 1, "46% Co 3d, 45% Cl 3p"], [11.9, 27.7, 1, "95% Cl 3p"], [12.3, 72.4, 1, "34% P 3p, 31% Co 3d"], [12.7, 108.1, 1, "42% Co 3d, 25% P 3p"], [13.0, 207.1, 1, "95% Co 3d"], [13.6, 44.5, 1, "40% Cl 3p, 26% P 3p"], [14.0, 118.0, 1, "53% Co 3d"], [14.3, 190.8, 1, "87% Co 3d"], [14.6, 138.7, 1, "60% Co 3d"], [15.0, 140.0, 1, "63% Co 3d"], [15.1, 107.2, 1, "46% Co 3d, 24% P 3p"], [15.6, 18.1, 2, "48% H 1s, 46% P 3p"], [15.6, 34.8, 1, "44% H 1s, 43% P 3p"], [22.8, 10.7, 2, "58% P 3s, 36% H 1s"], [23.9, 15.8, 4, "93% Cl 3s"], [68.8, 113.8, 3, "100% Co 3p", "DFT's"], [73.1, 115.5, 3, "100% Co 3p", "DFT's"], [107.1, 59.9, 1, "99% Co 3s", "DFT's"], [111.0, 60.5, 1, "99% Co 3s", "DFT's"]], "BEB_cross_section_Å²": {"10 eV": 0.00106, "12 eV": 0.508, "15 eV": 2.32, "20 eV": 5.47, "30 eV": 9.84, "50 eV": 13.5, "70 eV": 14.4, "100 eV": 14.1, "200 eV": 11.6, "500 eV": 7.07, "1000 eV": 4.37}, "its_peak": {"eV": 78, "Å²": 14.4}, "BEB_rate_coefficient_for_Maxwellian_electrons_m³_per_s": {"kT = 2 eV": 3.4e-16, "kT = 3 eV": 2.9e-15, "kT = 5 eV": 1.9e-14, "kT = 10 eV": 1e-13}, "agreement": "Its first level, at 9.96 eV, is 4% above ωB97M-V's vertical ionisation energy. Its peak is 8% above that on Hartree–Fock's levels, and its rate at kT = 3 eV is 13% above theirs."}, "in_ωB97M-V": {"dipole_moment_D": 5.19, "mean_polarisability_Å³": 12.5}, "atoms_in_ωB97X-D3(BJ)_Å": "Co 0.000 0.000 0.000; Cl -0.831 0.025 -1.979; Cl 1.536 0.348 1.472; P -1.701 -0.900 1.439; H -2.099 -0.072 2.502; H -1.354 -2.050 2.165; H -2.957 -1.289 0.948", "run_times": ["ωB97X-D3(BJ) relaxations of a neutral species, with its vibrations, and its single points in four functionals and with spin–orbit coupling, and its ions at that structure, its Hartree–Fock orbitals and its dipole in small fields, in PySCF (7 atoms): 1,609 s on 4 vCPUs (Intel Xeon).", "ωB97X-D3(BJ) single points of a neutral and its cation, with the neutral's Hartree–Fock orbitals and G0W0 levels, in PySCF (7 atoms): 128 s on 4 vCPUs (Intel Xeon)."]}